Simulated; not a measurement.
{"formula": "Li2Pt(IO3)6", "space_group": "P3", "property": "point defect", "of": {"defect": "Pt vacancy"}, "method": {"name": "r²SCAN supercell at one k-point, searched from several starting structures in PBEsol, corrected for its size, and set against HSE06's band edges", "program": "VASP 6.6.1, with our DFT code for the band edges and the permittivity, our DFT code for the search for higher spins, and pydefect 0.10.1 for the correction"}, "notes": ["Charges from +4 to −4 were calculated, in a supercell of 81 atoms whose images lie 10.7 Å apart. There, at one mean-value k-point, away from Γ, VASP relaxed 46 defect structures with PBEsol, and then, with r²SCAN, the best at each charge that the defect held. A relaxation stops, often at its first step in the second functional, once it is predicted to gain under 4 meV more in the first or 8 meV in the second, and that gain is counted. One that runs out of steps may have up to 50 meV left. The size correction (after Kumagai and Oba) uses a static permittivity of 7.0 to 9.1 by axis.", "At a charge of −2 or above, the vacancy's holes can bond the anions around it in many ways. So further starting structures brought those anions together, or moved one towards the empty site. The most promising new structures, if any, were also relaxed in r²SCAN, and count where it finds them clearly lower. A still lower one isn't ruled out.", "The remaining notes are on the crystal's structure and ground state.", "In our tests on compounds of Rh, Ir, Pd, Pt or Au with oxygen or a halogen, the gap in r²SCAN was typically 30 to 50% narrower than HSE06's, which may itself be too wide."], "values": {"host_band_gap_eV": 3.54, "stable_charges": null, "transition_levels": [{"charges": "+3/0", "above_valence_band_eV": null, "below_conduction_band_eV": null}, {"charges": "0/-1", "above_valence_band_eV": 1.41, "below_conduction_band_eV": 2.13}, {"charges": "-1/-2", "above_valence_band_eV": null, "below_conduction_band_eV": null}, {"charges": "-2/-4", "above_valence_band_eV": null, "below_conduction_band_eV": null}], "formation_energy_with_fermi_level_at_valence_band_top_eV": {"+3": null, "+2": null, "+1": 2.87, "0": 3.17, "-1": 4.57, "-2": null, "-4": 10.63}, "formation_energy_with_fermi_level_in_mid_gap_eV": null, "growth_for_these_energies": {"chemical_potentials_from_elements_at_0_K_eV": {"Pt": -1.88}, "in_equilibrium_with": ["solid PtO₂ from the Materials Project", "solid LiIO₃ from the Materials Project"]}, "unpaired_electrons": {"+3": 1, "0": 2, "-1": 1, "-2": 0, "-4": 0}}, "structure": {"cell": {"a": 9.285, "c": 5.289}, "sites": [["Li", "1a", 0, 0, 0], ["Li", "1b", "1/3", "2/3", 0.4549], ["Pt", "1c", "2/3", "1/3", 0.553], ["I", "3d", 0.0072, 0.3612, 0.9132], ["I", "3d", 0.3048, 0.3024, 0.4236], ["O", "3d", 0.057, 0.2149, 0.7768], ["O", "3d", 0.1135, 0.5337, 0.6994], ["O", "3d", 0.1717, 0.7229, 0.2343], ["O", "3d", 0.2189, 0.1233, 0.2195], ["O", "3d", 0.463, 0.2088, 0.7655], ["O", "3d", 0.5294, 0.3875, 0.3231]], "relaxed_in": "r²SCAN", "starting_structure": "a guess, made by putting other elements into another crystal's structure, and relaxing or resizing it with learned potentials"}, "ground_state": {"method": "r²SCAN", "program": "our DFT code", "energy_above_hull_meV_per_atom": 0, "magnetic_order": "none"}, "notes_on_the_results": {"notes": ["Aligned by the mean electrostatic potential, HSE06's valence-band top lies 0.78 eV below r²SCAN's, and its conduction-band bottom 0.40 eV above r²SCAN's, whose gap is 2.35 eV with the supercell's settings. These values leave out spin–orbit coupling, which narrows the ground state's gap by 0.04 eV. Unless it is said below, a deep level stays put while those edges move, so its depth changes by that edge's shift.", "At a charge of −4, its 6 nearest O (at first 2.00 Å away) move by up to 0.6 Å outwards and 0.1 Å inwards. At a charge of −1, with one unpaired electron and 91% of the atoms' spin on two O, one O atom nearby moves 1.5 Å, and then has 1 O at 1.30 Å, while one other O atom moves 1.0 Å away from the site. At a charge of 0, with two unpaired electrons and 93% of the atoms' spin on two O, its 6 nearest O (at first 2.00 Å away) move by up to 0.8 Å outwards and 0.5 Å inwards, and two O have formed a bond of 1.22 Å. At a charge of +3, with one unpaired electron and 92% of the atoms' spin on two O, one O atom nearby moves 1.8 Å, into the empty site, and then has 2 O at 1.28 to 1.45 Å, while one other O atom moves 1.0 Å away from the site.", "At a charge of +2 it or the atoms near it can rearrange, but the best such structure that was found didn't come out stable: one O atom nearby moves 1.3 Å towards the site, and then has 1 O at 1.33 Å, while 4 other O atoms move 0.7 to 1.0 Å, and 4 atoms have between them formed 2 O–O bonds of 1.34 Å.", "By these energies the crystal can't form from I₂ and O₂ at 1000 K and 1 bar (−1.06 eV for I and −1.10 eV for O), so the growth that needs the least of those gases is taken, whether or not it is the best.", "Where a closed shell's last filled and first empty orbitals lay close in energy and were at least partly localised, our DFT code relaxed it in r²SCAN both without spin and as a triplet. For the charge of +4, where they lay 0.26 eV apart, the triplet puts a hole into the valence band, and so isn't counted as a state of the defect; its total energy is 0.15 eV lower than the closed shell's. With the true, wider gap the defect might hold such a triplet, so the spin at +4 is unsure in r²SCAN. No state with opposed spins and no net moment was sought.", "The following capture's numbers are only for information, and aren't settled, since one of its two states is never stable. At a charge of −3 the defect can capture an electron from the conduction-band bottom, which frees 1.55 eV. The atoms then move, by 5.9 amu^½ Å in mass-weighted distance, and give 1.31 eV to phonons, so the emission peaks at 0.24 eV. Of that relaxation, 0.27 eV is the correction for the cell's size, mostly for the ions' polarisation beyond it. The motion and its forces are only those within the cell. By the forces that set off that motion, the phonons' mean energy is 47 meV, and so the Huang–Rhys factor is 28. That makes the band 0.58 eV wide at half its height in the cold, and 0.69 eV at 300 K. The two states' parabolas cross 0.01 eV up, which is the classical barrier to capture without light. Any error in HSE06's gap passes into these energies. This capture is at the level (−3/−4), 1.99 eV above the valence-band top and 1.55 eV below the conduction-band bottom. That isn't among the levels above, since the state at a charge of −3 seems to miss being stable by 0.03 eV (which isn't settled) where it comes nearest. In that state the hole traps itself. It is shared by two O, which close from 2.74 to 2.38 Å and hold 57% and 34% of its orbital.", "This method gives each carrier all of its band edge's move from r²SCAN to HSE06, or none of it, though a carrier may really take a part. Carriers that several atoms near the defect share are given none, which may leave the calculated state too low at a charge of +4 and +1. So the energy at a charge of +4 turns on that, and isn't settled.", "The closed shell at a charge of −2 came out unstable beside a stable open one, from whose structure it wasn't started. So a lower form or spin of it may have been missed, and its energy and levels aren't settled. That charge may be the lowest in mid-gap, so the energy there isn't settled. With the Fermi level at the conduction-band bottom, Li on Pt's site and a distant vacancy of Li together seem to cost less, so there this vacancy may turn into such a pair.", "These numbers aren't settled, and are only for information. The charges that came out stable are +3, 0, −1 and −4. Counted from the valence-band top, the runs put the level (−1/−4) at 2.02 eV.", "With the Fermi level at the valence-band top, the formation energy is 8.64 eV at a charge of −3. By these runs that charge is never stable.", "With the Fermi level less than 0.88 eV below the conduction-band bottom its energy is below zero, so it would form until it had pushed the Fermi level back.", "The size correction reaches 3.9 eV, so the energy at a charge of −4 is less sure. The level (+3/0) lies inside r²SCAN's own valence band, and would leave the gap if it moved with that edge to HSE06's. Its structure at a charge of −2 isn't described here, and may differ by bonds that are broken or made. Each charge's spin was chosen at a k-point that splits degenerate levels, and in PBEsol unless another came close there or a triplet was run as above, so a higher one may be the true one. Only the nearest neighbours are listed, so longer bonds may be left out. In such a compound of Pt, HSE06's gap may be too wide as well as too narrow, and the levels' depths err with it. The edges' error also passes into the formation energies of charged states, and of those with a shallow or localised carrier.", "At one or more charges, the potentials at the distant atoms, on which the correction for the supercell's size is aligned, disagree among themselves. So that correction is unusually uncertain there, and the values that it's likeliest to spoil aren't given."], "on_the_method": {"known_error": "This sort of defect wasn't checked systematically, but donors' levels deeper than 0.1 eV were 0.4 eV from measured ones on average, and anion vacancies' 0.6 eV; formation energies were 0.5 eV off for Schottky and Frenkel pairs, nearly all in halides, and a like calculation of neutral oxygen vacancies was 0.8 eV off."}}, "run_times": {"this_property": ["Our DFT code, r²SCAN single point (27 atoms, 36 k-points): 47 s on 4 vCPUs (Intel Xeon).", "Our DFT code, HSE06 single point with band energies (27 atoms, 36 k-points, bands at 4 k-points): 3.2 min on 16 vCPUs (AMD EPYC).", "Our DFT code, r²SCAN single point with band energies (27 atoms, 48 k-points, bands at 4 k-points): 47 s on 4 vCPUs (Intel Xeon).", "Our DFT code, r²SCAN DFPT Γ-point phonons, permittivity and Born charges with their ground state (27 atoms, 36 k-points, further k-points of its own for the field's response): 3.4 min on 16 vCPUs (Intel Xeon).", "pydefect, finite-size charge corrections, 52 runs: 2 to 4 s each on 4 vCPUs, summing to 1.9 min.", "Our DFT code, r²SCAN relaxation of a supercell's atoms, to compare its spins, 2 runs (80 atoms, 1 k-point): 9.5 min (9 steps) and 27 min (spin-polarised, 13 steps) on 4 vCPUs (Intel Xeon).", "Its runs, timed or not, include those on the perfect crystal, and any on an element, but not those behind its hull of competing phases."]}}